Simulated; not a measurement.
{"formula": "ScZr2As2", "space_group": "P4/mbm", "property": "Bader charges", "method": {"name": "r²SCAN, with Bader's analysis of the density", "program": "our DFT code", "known_error": "In our tests on over 100 crystals, our DFT code's and VASP's mean charges of an element differed by 0.01 e in the median, and by about 0.3 e at most, in perchlorates, where our DFT code's match a calculation with all the electrons."}, "notes": ["A Bader charge is not an oxidation state: in a salt it's usually smaller, and in an alloy it also counts how the atoms share the space.", "Our own script averages the atoms' charges, and gives any maximum of the density on a bond between two like atoms of a non-metal or metalloid to those atoms.", "Electrons between the atoms, as in an electride, count as an atom's unless the density has a maximum there."], "values": {"mean_charges_e": {"Sc": 1.3, "Zr": 1.14, "As": -1.79}, "mean_basin_volumes_Å3": {"Sc": 13.0, "Zr": 17.3, "As": 24.9}}, "structure": {"cell": {"a": 7.302, "c": 3.65}, "sites": [["Sc", "2a", 0, 0, 0], ["Zr", "4h", 0.1528, 0.6528, 0.5], ["As", "4g", 0.3534, 0.8534, 0]], "relaxed_in": "r²SCAN", "starting_structure": "a calculated one from the Alexandria database"}, "ground_state": {"method": "r²SCAN", "program": "our DFT code", "energy_above_hull_meV_per_atom": 78, "magnetic_order": "none"}, "run_times": {"this_property": ["Our DFT code, r²SCAN single point with Bader charges (10 atoms, 448 k-points): 15 s on 4 vCPUs (AMD EPYC)."]}}